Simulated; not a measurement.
{"step": "cyclo[CH(SiH3)CHCHCHCH]* → cyclo[CH(SiH2)CHCHCHCH]* + H*", "face": "CoSi₂(110)", "about": "Part of a network of reactions for the thermal atomic layer deposition of CoSi2 on itself. The slab was cut from the crystal at rev-vdW-DF2's lattice (a = 5.349 Å), and is 7.6 Å thick, with its lowest 60% of atoms held and Co and Si outermost. In rev-vdW-DF2 its surface energy is 16% above that of the lowest face that was tried, (111), at chemical potentials midway between those of the film's equilibria with its two neighbouring solids. In rev-vdW-DF2's tests of this slab with Cl, CO and an adatom, a finer k-mesh than the energies' moved an energy of adsorption by up to 0.03 eV (1.8%), a wider cell (where the site was the same) by 0.02 eV (1.3%), and more held layers by 0.03 eV (1.8%), where the percentages are of those energies' mean size.", "method": "Plane-wave PAW DFT in our DFT code. rev-vdW-DF2 made the structures and vibrations, from starts that learned potentials proposed, and r²SCAN+rVV10, optB88-vdW and RPBE are single points on those structures. optB88-vdW is close kin to rev-vdW-DF2, so their agreement shows little, and RPBE has no dispersion, so it binds large fragments too weakly. A star marks what is adsorbed. Each fragment is alone in its cell on a clean face, where a film that grows is crowded and rough. Energies are electronic, with no zero-point energy unless they say so. The slab is Co30Si60, with its lowest 54 atoms held, in a cell of 1.21 nm² by 25 Å, with a dipole correction. Its k-mesh is 2×2 shifted for structures and 3×3 shifted for energies, which are extrapolated from a Gaussian smearing of 0.2 eV. Each energy had a search for lower electronic states. rev-vdW-DF2's also tested for a magnet, and the other methods have spin only where it found one. Wavenumbers are with the slab held still, so by the reduced mass the stretch of a bond to one of its atoms is too low, by up to about half where that atom is much the lighter. Reactants and products are each at their lowest found, and apart, from runs that aren't among those timed here. For a metal complex that any cycle doses, a whole silane, H2, O2, O3 and N2O, that is only among the forms in which it lands from the gas. Free molecules and solids were relaxed in rev-vdW-DF2 too, in cells and meshes of their own, and each method has one cutoff for them and the slab. Atoms count as bonded within 1.22 times the sum of their covalent radii plus 0.1 Å, and hollows of different stacking aren't told apart.", "search": "The learned potential PET-MAD began 18 scans and 40 guesses with the bonds half made, and refined the lowest, which it also tried at 24 other places. Another learned potential climbed from 32 copies of the lowest tops. DFT tried 1 of the lowest paths, and a lower one may exist. Moves between sites and conformers are taken to be faster than the step. One calculator jumped between all these structures, which is the likely cause of any warning on its trajectory's energy.", "known_errors": ["Against 15 barriers of small molecules on Ru, Rh, Ir and NiAl, derived from measurements (three are those of functionals that match molecular beams, one of them RPBE), the mean absolute error was 0.41 eV (46% of the mean size) in rev-vdW-DF2, 0.50 (55%) in r²SCAN+rVV10, 0.35 (39%) in optB88-vdW and 0.16 (18%) in RPBE. On average rev-vdW-DF2 put the 7 from the gas 0.56 eV (77%) too low, the 5 splittings on the surface 0.29 eV (31%) too low and the 3 recombinations 0.28 eV (22%) too high. In rev-vdW-DF2, 29 differences between them of over 0.2 eV (0.87 on average) were 58% off, and 86% had the right sign. So rev-vdW-DF2 missed our pass mark (0.2 eV and 25%, with differences under 50% off and 85% right in sign). RPBE met it. Trends between faces are barely tested. No measured case had a halogen, a precursor or a large ligand, or was on Mo or a silicide.", "A random 162 steps were searched again on PET-MAD alone, about three times as hard and from another seed. In rev-vdW-DF2 its top was over 0.1 eV lower (about 14% of a typical barrier) in 24, and that much higher in 11. Only 10 of the lower ones were converged saddles that lead to the products, and those were at most 0.5 eV lower.", "As a test of the program alone, VASP made r²SCAN+rVV10 single points on the same structures for 1099 steps of smaller fragments without spin. Its barriers differed from our DFT code's by a mean 0.004 eV (0.6% of their mean size), and by at most 0.03."], "outcome": "The top is a saddle that was converged on DFT's forces, with a negative curvature along its mode. DFT relaxations from its two sides gave the structures before and after it. Those could stop at 0.05 eV/Å, so either may be a shelf and no true minimum. It's the highest point of a path of several stages, not all of which DFT followed. The reactants are still whole on both sides of this saddle, so it only changes how they're bound. ", "top_above_the_reactants_eV": {"rev-vdW-DF2": 0.17, "r²SCAN+rVV10": 0.21, "optB88-vdW": 0.18, "RPBE": 0.39, "range": "0.22 eV, 93% of their mean size (0.04 eV without RPBE)"}, "top_above_the_free_molecule_eV": {"rev-vdW-DF2": -1.25, "r²SCAN+rVV10": -1.49, "optB88-vdW": -1.19, "RPBE": 0.22, "range": "1.71 eV, 165% of their mean size (0.30 eV without RPBE)", "signs": "differ, but only by RPBE's"}, "reaction_energy_eV": {"rev-vdW-DF2": -0.67, "r²SCAN+rVV10": -0.85, "optB88-vdW": -0.66, "RPBE": -0.58, "range": "0.27 eV, 39% of their mean size (0.19 eV without RPBE)", "signs": "agree"}, "rates": {"about": "By transition-state theory, at kT/h over the highest in free energy of the top and the two sides, with no tunnelling, diffusion or count of equivalent paths. Where two fragments meet, a constant is per site, and is to be multiplied by both coverages. The adsorbate's atoms vibrate harmonically on a rigid slab, with imaginary modes and those under 50 cm⁻¹ raised to that, which understates the entropy of what is loosely bound.", "°C": [200, 300, 400], "forward": {"rev-vdW-DF2_zero_point_change_to_the_top_eV": 0.0, "rev-vdW-DF2_prefactor_over_the_top_at_300_°C_per_s": "1.7e+12", "log10_rate_constant_per_s": {"rev-vdW-DF2": [10.3, 10.7, 10.9], "r²SCAN+rVV10": [10.0, 10.4, 10.6], "optB88-vdW": [10.3, 10.6, 10.9], "RPBE": [8.1, 8.8, 9.3], "range": [2.2, 1.9, 1.6], "range_without_RPBE": [0.3, 0.3, 0.3]}}, "backward": {"rev-vdW-DF2_zero_point_change_to_the_top_eV": 0.03, "rev-vdW-DF2_prefactor_over_the_top_at_300_°C_per_s": "1.1e+13", "log10_rate_constant_per_s": {"rev-vdW-DF2": [3.7, 5.4, 6.5], "r²SCAN+rVV10": [1.4, 3.5, 4.9], "optB88-vdW": [3.8, 5.4, 6.6], "RPBE": [2.4, 4.3, 5.6], "range": [2.4, 1.9, 1.7], "range_without_RPBE": [2.4, 1.9, 1.7]}}, "from_the_gas": {"about": "Of an ideal gas that is trapped at every collision, and then either leaves or takes this step, on 15 sites a nm².", "collisions_per_site_and_s_at_10_Pa": [8200.0, 7500.0, 6900.0], "log10_chance_per_collision": {"rev-vdW-DF2": [0.0, 0.0, 0.0], "r²SCAN+rVV10": [0.0, 0.0, 0.0], "optB88-vdW": [0.0, 0.0, 0.0], "RPBE": [-9.3, -8.8, -8.4], "range": [9.3, 8.8, 8.4], "range_without_RPBE": [0.0, 0.0, 0.0]}}}, "in_rev-vdW-DF2": {"apart": {"cyclo[CH(SiH3)CHCHCHCH]*": "C to 1 Si (×2); C to 1 Co (×2)", "H*": "H to 1 Co and 1 Si", "cyclo[CH(SiH2)CHCHCHCH]*": "Si to 1 Co and 1 Si; H to 1 Co; C to 1 Si (×2)"}, "along_the_path": {"before": {"eV_against_the_top_on_the_structures_mesh": -0.14, "parting_Si1–H4_Å": 1.49, "bonded": "C to 1 Si (×2); C to 1 Co (×2)"}, "top": {"eV_against_the_top_on_the_structures_mesh": 0.0, "parting_Si1–H4_Å": 1.51, "bonded": "C to 1 Si (×2); C to 1 Co (×2)"}, "after": {"eV_against_the_top_on_the_structures_mesh": -0.4, "parting_Si1–H4_Å": 1.83, "bonded": "Si to 1 Co; H to 1 Co; C to 1 Si (×2); C to 1 Co (×2)"}}, "at_the_top": {"bonds_to_the_slab_Å": {"C7–Si(s)": [1.97], "C9–Co(s)": [2.13], "C11–Co(s)": [2.14], "C13–Si(s)": [1.98]}, "own_bonds_Å": {"Si1–H2": 1.5, "Si1–H3": 1.49, "Si1–H4": 1.51, "Si1–C5": 1.91, "C5–C7": 1.55, "C7–C9": 1.51, "C9–C11": 1.4, "C5–C13": 1.56, "C11–C13": 1.51}, "bader_charge_e": -1.18, "bader_charges_e": {"Si1": 2.62, "C5": -0.66, "C7": -0.55, "C9": -0.12, "C11": -0.12, "C13": -0.54}, "work_function_eV": {"clean": 5.09, "with_it": 4.47}, "d_band_centre_of_the_bonded_atoms_when_clean_eV": -1.17, "largest_move_of_a_slab_atom_Å": 0.32, "wavenumbers_cm-1": "82i 60 126 143 191 237 262 292 434 501 532 583 631 718 728 739 810 885 888 899 908 915 918 951 996 1011 1057 1059 1132 1184 1217 1218 1282 1411 2039 2141 2152 2864 2943 2946 3080 3095", "structure_Å": "Si1 0.00 0.00 3.14; H2 0.55 -0.89 4.21; H3 -0.55 1.25 3.75; H4 -1.13 -0.72 2.45; C5 1.32 0.42 1.83; H6 0.75 0.23 0.90; C7 1.78 1.90 1.83; H8 1.24 2.55 2.55; C9 3.26 1.82 2.09; H10 3.83 2.64 2.52; C11 3.71 0.50 2.09; H12 4.66 0.19 2.52; C13 2.59 -0.48 1.83; H14 2.55 -1.32 2.55; Si(s) 1.79 2.70 0.03; Co(s) 3.85 1.29 0.11; Si(s) 3.12 -1.10 0.04"}}, "notes": ["cyclo[CH(SiH3)CHCHCHCH]* is taken as it lands from the gas, with no full bond from its Si to the slab. A form with one may be much lower, and may be the one in which it lands on another face."], "doubts": ["Some of these results are doubtful; see the notes after them."], "notes_on_the_results": {"doubts": ["On PET-MAD the molecule broke as it landed in 54 of 112 tries, so it probably also has a faster way to split than this one."]}, "run_times": ["a search for a fragment's poses with the learned potential PET-MAD (104 atoms): 2,157 s on 16 vCPUs (Intel Xeon).", "a search for a step's saddles with the learned potential PET-MAD (104 atoms): 1,760 s on 16 vCPUs (AMD EPYC).", "rev-vdW-DF2 search for a saddle and its ends in our DFT code, with the learned potential PET-MAD choosing the steps (104 atoms): 1,897 s on 16 vCPUs (AMD EPYC).", "rev-vdW-DF2 relaxation of a slab in our DFT code (90 atoms): 25 s on 16 vCPUs (AMD EPYC).", "rev-vdW-DF2 single point on a slab in our DFT code, with a search for lower electronic states, 3 runs (90 to 104 atoms): 59 to 765 s each on 16 vCPUs (AMD EPYC, Intel Xeon).", "r²SCAN+rVV10 single point on a slab in our DFT code, with a search for lower electronic states, 2 runs (90 to 104 atoms): 132 to 269 s each on 16 vCPUs (AMD EPYC, Intel Xeon).", "optB88-vdW single point on a slab in our DFT code, with a search for lower electronic states, 2 runs (90 to 104 atoms): 118 to 154 s each on 16 vCPUs (AMD EPYC, Intel Xeon).", "RPBE single point on a slab in our DFT code, with a search for lower electronic states, 2 runs (90 to 104 atoms): 38 to 82 s each on 16 vCPUs (AMD EPYC, Intel Xeon).", "searches for saddles and their ends with a learned potential, and not DFT (104 atoms): 21 s on one shared H100.", "rev-vdW-DF2 force constants of an adsorbate by finite differences in our DFT code, 3 runs (104 atoms): 527 to 745 s each on 16 vCPUs (AMD EPYC, Intel Xeon)."]}